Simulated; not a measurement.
{"material": "amorphous SiO₂/largely crystalline HfO₂ with an oxide layer of 50% C and 50% Y", "family": "dipole layers between amorphous silica and largely crystalline hafnia", "design": {"dopant": "Y", "codopant": "C", "share": 50}, "added_cations_1e14_per_cm2": {"C": 3.63, "Y": 3.63}, "method": "Learned potentials made this structure. NEP89 quenched the two films, and PET-MAD relaxed them, and then, with every mass set to 25 u, melted the middle of the stack at 5000 K, held it at 3200 K for 4.5 ps, cooled it to 1400 K in 9 ps and then to 100 K, and relaxed it. r²SCAN at 500 eV (PAW, Γ point, dipole correction) then relaxed it for up to 12 steps, towards 0.12 eV/Å. Atoms tagged 0 stayed where the potentials put them, and those tagged 2 moved as one body. The undoped stacks' and crystalline oxides' values were calculated beforehand in the DFT code, with the same PAW files. A threshold shift is the vacuum step of a blank, which is the same stack with a layer of HfO₂, less this stack's. In trials with C alone, no chain of bonds joined the silica to the hafnia in 12 of 16 cells. The shift of such a cell is that of two separate faces with the oxide between them, and not of a bonded gate stack. About half of the carbon was free CO₂.", "check_against_measurements": "This method missed its check: for six elements, differences between mean shifts were 0.32 V off, where 0.25 was allowed and predicting no change gives 0.44. That supports a large change's direction, and not its size. The other quantities are unchecked. No measured shift was compared for C. Measured with Y alone, in other stacks: −0.14 V for 0.1 nm of its oxide, and −0.22 V for 0.7 nm (Zheng et al., IEEE Transactions on Electron Devices, 2022).", "limits": "There is no silicon channel, gate metal or fixed charge, and the layer was put at the interface by hand. The potentials have no explicit long-range electrostatics. PET-MAD's energies favour large dipoles more than r²SCAN's do, so it probably exaggerates differences between layers. The slab's free faces can set its gap. The melt's height is fixed by an assumed volume for each oxide, which the added thickness mostly repeats.", "note": "This is one small glass. Its step scatters from glass to glass by 0.6 to 1.2 V, depending on the layer, so only the mean of many is a prediction. A state's shares are as the DFT code divides it among the atoms, and another division would give other shares.", "zero_of_the_shifts": "The blank only adds HfO₂ to HfO₂, which should shift nothing, yet its vacuum step lies 0.26 ± 0.05 V from that of the stack with no layer, for an unknown cause. So the zero of these shifts is unsure by about that much, and those from the blank were mostly more negative than the measured ones.", "threshold_shift_of_all_cells_V": {"mean": -0.481, "standard_error": 0.088, "cells": 124, "mean_from_the_stack_with_no_layer": -0.215}, "r2SCAN": {"vacuum_step_hafnia_less_silica_eV": -1.848, "slab_gap_eV": 3.752, "highest_filled_state_shares": {"O": 0.95, "Si": 0.04, "Hf": 0.0, "C": 0.0, "Y": 0.01}, "lowest_empty_state_shares": {"O": 0.4, "Si": 0.0, "Hf": 0.59, "C": 0.0, "Y": 0.01}, "threshold_shift_V": 0.832, "largest_force_left_eV_per_angstrom": 0.093, "dopants": {"C": {"effective_coordination_number": 2.72, "oxygen_bond_angstrom": 1.248, "share_of_its_oxygens_on_Si": 0.09, "share_of_its_oxygens_on_Hf": 0.45}, "Y": {"effective_coordination_number": 4.63, "oxygen_bond_angstrom": 2.192, "share_of_its_oxygens_on_Si": 0.32, "share_of_its_oxygens_on_Hf": 0.47}}, "Si_O_Si_bridges": 45, "oxygens_on_one_Si": 6, "O_O_bonds": 0}, "structure_from_the_learned_potentials": {"cell_angstrom": [10.5, 10.5, 30.0], "elements": "O Si O O O Si Si Si Si O O Si O O O O Si O O O O O O Si O Si O O O O O Si O O O O Si O O Si O O Si O Si Si O O O Si Si Si Si O Si Si O Si O O O Si Si O O O O O O O O O O Hf O O O Hf Hf Hf O O O Hf O O O O Hf Hf Hf Hf O Hf Hf O O O O O Hf Hf O O O Hf Hf Hf O O O O O O O Hf O O O O O O O Hf O O Hf Hf Hf O O Hf O O O O Hf O O O O O O Hf O O O O O O C C O O Y O C O O Y O Y O C Y O", "tags": "1001110111111100000110001101011101111010101110000101000111010000011100012222111221212111111121221122212122212222111211122112121221112211221122121111111111111111111111", "positions_angstrom": [[4.58, 9.584, 11.998], [4.524, 10.298, 5.914], [1.972, 4.996, 6.46], [3.326, 0.033, 9.924], [2.143, 5.695, 10.784], [6.701, 3.672, 14.593], [3.104, 3.962, 7.031], [9.387, 5.709, 11.888], [5.923, 9.235, 11.173], [0.934, 8.597, 10.19], [6.158, 6.97, 17.105], [0.913, 9.017, 11.749], [9.547, 3.765, 15.276], [7.358, 2.855, 10.448], [4.598, 0.019, 7.552], [3.506, 0.895, 5.251], [0.924, 6.164, 6.926], [7.426, 4.479, 6.308], [9.435, 8.549, 8.624], [1.536, 7.726, 12.536], [7.181, 10.124, 11.71], [1.912, 10.171, 6.856], [0.801, 6.593, 8.495], [9.848, 1.529, 6.259], [8.317, 6.372, 12.866], [6.893, 6.376, 13.663], [3.828, 8.836, 5.69], [8.958, 1.497, 12.125], [4.62, 3.964, 6.364], [0.264, 5.598, 12.797], [4.58, 6.299, 10.147], [10.438, 7.561, 9.452], [3.237, 8.404, 8.209], [7.221, 3.152, 13.136], [5.707, 5.743, 12.667], [2.604, 5.338, 13.429], [3.394, 0.159, 11.574], [7.57, 10.186, 7.508], [9.189, 4.123, 11.631], [2.565, 8.672, 6.735], [1.901, 10.219, 12.079], [9.697, 3.078, 6.665], [8.17, 2.887, 11.863], [6.451, 7.739, 11.355], [5.865, 6.27, 11.112], [2.15, 1.126, 6.134], [9.974, 0.565, 7.572], [9.91, 5.659, 6.542], [6.497, 2.114, 6.895], [3.51, 5.036, 10.057], [7.138, 0.727, 6.324], [8.732, 0.028, 11.46], [8.919, 4.444, 7.013], [8.658, 4.427, 8.632], [4.135, 9.626, 8.837], [7.328, 4.198, 9.529], [5.542, 9.285, 9.587], [1.766, 6.13, 12.297], [6.092, 4.233, 8.51], [3.68, 1.526, 12.283], [2.488, 2.455, 7.03], [8.942, 10.105, 8.39], [6.124, 3.7, 6.966], [1.508, 7.546, 6.252], [8.492, 1.073, 5.479], [7.12, 5.474, 10.48], [8.875, 0.221, 9.868], [9.714, 6.635, 10.594], [3.309, 4.565, 8.496], [6.03, 0.002, 5.378], [0.724, 1.404, 5.402], [4.083, 3.931, 11.022], [3.642, 2.744, 22.931], [5.392, 3.861, 23.212], [0.145, 5.271, 22.73], [5.385, 5.232, 24.681], [10.443, 9.405, 18.936], [7.018, 5.496, 20.555], [3.408, 10.242, 17.575], [7.145, 1.278, 24.322], [7.142, 0.021, 22.74], [2.208, 9.363, 21.062], [1.891, 10.481, 24.694], [8.957, 8.191, 19.376], [7.139, 7.995, 22.923], [2.079, 0.63, 19.004], [4.705, 0.436, 18.825], [3.049, 5.128, 18.606], [0.462, 10.477, 20.502], [3.604, 4.888, 20.522], [1.901, 6.663, 18.169], [1.541, 2.689, 19.437], [3.63, 5.272, 22.73], [8.856, 3.035, 19.229], [8.896, 3.859, 23.215], [8.889, 5.234, 24.682], [1.727, 4.134, 21.062], [2.281, 6.598, 20.609], [8.897, 10.482, 24.692], [5.392, 10.482, 24.695], [5.39, 9.112, 23.222], [3.707, 7.995, 20.445], [3.639, 0.02, 22.738], [6.592, 7.814, 14.235], [0.144, 2.744, 22.933], [3.636, 6.523, 24.316], [1.892, 3.862, 23.219], [0.032, 5.515, 20.637], [0.144, 0.022, 22.734], [0.138, 7.996, 22.926], [5.396, 2.424, 24.741], [1.884, 7.675, 24.745], [8.927, 9.556, 21.057], [1.82, 1.529, 21.235], [5.482, 4.102, 21.052], [3.643, 1.275, 24.322], [10.234, 1.7, 19.801], [4.588, 9.574, 16.227], [8.797, 6.698, 20.882], [1.895, 2.424, 24.749], [5.39, 7.672, 24.744], [1.403, 6.382, 16.347], [5.087, 6.496, 20.401], [7.137, 6.525, 24.311], [5.167, 9.285, 21.095], [7.135, 5.27, 22.726], [3.581, 0.752, 20.739], [8.89, 9.112, 23.218], [0.144, 1.273, 24.322], [8.851, 4.136, 21.03], [7.588, 6.539, 18.773], [6.94, 10.428, 20.577], [7.146, 2.745, 22.928], [8.886, 7.674, 24.742], [7.573, 1.488, 19.475], [3.112, 8.323, 18.507], [1.888, 9.112, 23.219], [3.638, 7.995, 22.932], [0.093, 4.181, 19.095], [5.474, 1.377, 21.054], [1.889, 5.232, 24.692], [8.893, 2.425, 24.748], [7.22, 9.175, 19.102], [0.138, 6.526, 24.315], [5.193, 3.309, 14.789], [7.558, 2.88, 15.806], [9.86, 9.504, 12.081], [2.945, 1.328, 16.318], [9.221, 2.703, 17.204], [7.144, 4.132, 19.027], [9.615, 0.027, 15.638], [7.287, 7.039, 17.624], [7.058, 5.235, 14.816], [0.126, 6.797, 19.066], [0.991, 4.898, 14.976], [0.257, 0.141, 15.648], [8.82, 3.15, 16.091], [8.452, 10.439, 15.616], [1.696, 2.938, 17.248], [3.871, 3.427, 13.095], [3.564, 2.816, 19.78], [6.507, 8.896, 15.979], [2.247, 3.049, 15.107], [2.298, 2.424, 16.245], [5.649, 2.549, 19.227], [8.25, 7.77, 17.128]]}, "structure_after_r2SCAN": {"cell_angstrom": [10.5, 10.5, 30.0], "elements": "O Si O O O Si Si Si Si O O Si O O O O Si O O O O O O Si O Si O O O O O Si O O O O Si O O Si O O Si O Si Si O O O Si Si Si Si O Si Si O Si O O O Si Si O O O O O O O O O O Hf O O O Hf Hf Hf O O O Hf O O O O Hf Hf Hf Hf O Hf Hf O O O O O Hf Hf O O O Hf Hf Hf O O O O O O O Hf O O O O O O O Hf O O Hf Hf Hf O O Hf O O O O Hf O O O O O O Hf O O O O O O C C O O Y O C O O Y O Y O C Y O", "tags": "1001110111111100000110001101011101111010101110000101000111010000011100012222111221212111111121221122212122212222111211122112121221112211221122121111111111111111111111", "positions_angstrom": [[4.592, 9.568, 11.991], [4.524, 10.298, 5.914], [1.972, 4.996, 6.46], [3.326, 0.026, 9.924], [2.17, 5.688, 10.77], [6.778, 3.643, 14.549], [3.104, 3.962, 7.031], [9.443, 5.668, 11.866], [5.936, 9.22, 11.164], [0.945, 8.599, 10.184], [6.276, 7.096, 17.042], [0.929, 9.017, 11.741], [9.652, 3.782, 15.164], [7.391, 2.83, 10.42], [4.598, 0.019, 7.552], [3.506, 0.895, 5.251], [0.924, 6.164, 6.926], [7.426, 4.479, 6.308], [9.435, 8.549, 8.624], [1.543, 7.719, 12.521], [7.196, 10.107, 11.706], [1.912, 10.171, 6.856], [0.801, 6.593, 8.495], [9.848, 1.529, 6.259], [8.353, 6.281, 12.851], [6.937, 6.338, 13.653], [3.828, 8.836, 5.69], [8.985, 1.475, 12.12], [4.62, 3.964, 6.364], [0.316, 5.572, 12.781], [4.597, 6.31, 10.141], [10.443, 7.566, 9.449], [3.237, 8.404, 8.209], [7.295, 3.201, 13.075], [5.724, 5.738, 12.671], [2.67, 5.358, 13.402], [3.409, 0.148, 11.569], [7.57, 10.186, 7.508], [9.275, 4.089, 11.555], [2.565, 8.672, 6.735], [1.921, 10.212, 12.085], [9.697, 3.078, 6.665], [8.236, 2.875, 11.812], [6.469, 7.726, 11.348], [5.877, 6.258, 11.112], [2.15, 1.126, 6.134], [9.974, 0.565, 7.572], [9.91, 5.659, 6.542], [6.497, 2.114, 6.895], [3.536, 5.042, 10.042], [7.138, 0.727, 6.324], [8.745, 0.009, 11.455], [8.919, 4.444, 7.013], [8.658, 4.427, 8.632], [4.135, 9.626, 8.837], [7.33, 4.186, 9.521], [5.543, 9.274, 9.583], [1.805, 6.13, 12.28], [6.092, 4.233, 8.51], [3.714, 1.522, 12.256], [2.488, 2.455, 7.03], [8.942, 10.105, 8.39], [6.124, 3.7, 6.966], [1.508, 7.546, 6.252], [8.492, 1.073, 5.479], [7.126, 5.44, 10.497], [8.883, 0.215, 9.869], [9.733, 6.634, 10.596], [3.309, 4.565, 8.496], [6.03, 0.002, 5.378], [0.724, 1.404, 5.402], [4.144, 3.947, 10.998], [3.821, 2.862, 22.826], [5.571, 3.979, 23.107], [0.324, 5.389, 22.625], [5.565, 5.35, 24.576], [10.632, 9.501, 18.82], [7.199, 5.597, 20.455], [3.59, 10.345, 17.493], [7.324, 1.396, 24.216], [7.322, 0.139, 22.634], [2.384, 9.479, 20.964], [2.07, 10.6, 24.588], [9.138, 8.295, 19.267], [7.319, 8.113, 22.817], [2.256, 0.75, 18.902], [4.885, 0.562, 18.729], [3.204, 5.26, 18.511], [0.636, 10.587, 20.391], [3.776, 4.998, 20.416], [2.078, 6.804, 18.069], [1.724, 2.8, 19.315], [3.81, 5.39, 22.625], [9.036, 3.139, 19.136], [9.075, 3.978, 23.11], [9.068, 5.352, 24.577], [1.899, 4.246, 20.957], [2.446, 6.712, 20.514], [9.077, 10.6, 24.586], [5.572, 10.6, 24.59], [5.569, 9.23, 23.117], [3.883, 8.1, 20.368], [3.818, 0.138, 22.633], [6.692, 7.797, 14.198], [0.324, 2.863, 22.827], [3.815, 6.641, 24.21], [2.072, 3.98, 23.113], [0.216, 5.625, 20.527], [0.323, 0.14, 22.629], [0.318, 8.114, 22.82], [5.575, 2.543, 24.636], [2.064, 7.793, 24.64], [9.108, 9.666, 20.946], [1.991, 1.646, 21.127], [5.665, 4.211, 20.947], [3.823, 1.393, 24.216], [10.426, 1.806, 19.68], [4.764, 9.698, 16.138], [8.982, 6.814, 20.785], [2.074, 2.542, 24.644], [5.569, 7.79, 24.638], [1.558, 6.49, 16.265], [5.253, 6.603, 20.319], [7.316, 6.643, 24.206], [5.348, 9.395, 20.99], [7.314, 5.389, 22.621], [3.757, 0.879, 20.645], [9.07, 9.231, 23.113], [0.324, 1.391, 24.217], [9.031, 4.247, 20.93], [7.708, 6.665, 18.709], [7.116, 10.533, 20.47], [7.326, 2.864, 22.823], [9.065, 7.792, 24.637], [7.754, 1.607, 19.417], [3.304, 8.444, 18.433], [2.067, 9.231, 23.114], [3.817, 8.113, 22.826], [0.264, 4.287, 18.982], [5.653, 1.487, 20.965], [2.068, 5.351, 24.587], [9.073, 2.543, 24.643], [7.414, 9.313, 18.973], [0.318, 6.644, 24.21], [5.286, 3.218, 14.744], [7.695, 2.846, 15.714], [9.874, 9.491, 12.083], [3.092, 1.426, 16.237], [9.368, 2.739, 17.109], [7.333, 4.238, 18.919], [9.872, -0.041, 15.619], [7.412, 7.146, 17.548], [7.074, 5.211, 14.822], [0.295, 6.896, 18.956], [1.106, 4.94, 14.978], [0.519, 0.045, 15.63], [8.947, 3.157, 15.989], [8.706, 10.397, 15.579], [1.851, 3.081, 17.106], [3.942, 3.419, 13.061], [3.74, 2.938, 19.683], [6.66, 8.986, 15.863], [2.356, 3.074, 14.961], [2.442, 2.505, 16.123], [5.83, 2.662, 19.139], [8.393, 7.829, 17.026]]}, "run_times": ["melt and quench of 2 cells with the learned potential PET-MAD, 64 runs (166 atoms): 2,106 to 6,745 s each on 4 vCPUs (AMD EPYC, Intel Xeon).", "r²SCAN relaxation, 125 runs (166 atoms): 161 to 999 s each on 16 vCPUs (AMD EPYC, Intel Xeon).", "HSE06 single point, 4 runs (166 atoms): 435 to 1,223 s each on 16 vCPUs (AMD EPYC, Intel Xeon)."]}